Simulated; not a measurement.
{"molecule": "SiOClBr", "what": "The cross section and rate for the ionisation of bromochlorooxosilicon by electrons, with its polarisability, in the gas", "formula": "BrClOSi", "about": "Each species is calculated as one molecule in vacuum, in its lowest form found. Molecules are chosen to fill series, and some have never been made.", "series": ["The ions of SiOBrX, in the gas", "The ions of SiOClX, in the gas"], "method": {"structure": "The lowest form found of the neutral, a singlet, from starts that the learned potential OrbMol-v2 proposed. It was relaxed in ωB97X-D3(BJ), in PySCF.", "cross_section": "The binary-encounter-Bethe (BEB) model of Kim and Rudd (Phys. Rev. A 50, 3954), a formula with no fitted constant, on the binding and kinetic energies of Hartree–Fock orbitals from PySCF 2.15.1. Those are in def2-TZVP. The level with the largest share (68%) of the orbital that ωB97X-D3(BJ)'s ion lacks is moved to ωB97M-V's vertical ionisation energy, as is any that lies above that, and the others keep Hartree–Fock's energies, which are often too deep. The rates depend strongly on those levels, so they're rougher than the peak. It's the total over all the ions that a collision gives, but leaves out excitation followed by autoionisation. Orbitals of like energies are listed together. Atoms beyond Ne have that basis uncontracted, and SBKJC core potentials, after Huo and Kim (Chem. Phys. Lett. 319, 576). Ionisation from those cores is left out.", "on_G₀W₀'s_levels": "The same sum, on ωB97X-D3(BJ)'s orbitals in that basis, with their binding energies from PySCF's G₀W₀ (density-fitted, by analytic continuation), and with no level moved. Each estimates a band of the photoelectron spectrum, without spin–orbit coupling, though beyond about 20 eV a real band often breaks up into satellites. Levels that DFT puts deeper than 40 eV only keep DFT's energies, and are marked so. A level's make-up is Löwdin's, in the free atoms' orbitals.", "dipole_and_polarisability": "ωB97M-V without its VV10 term, in PySCF, with all electrons in x2c-TZVPPall and diffuse functions. The polarisability is the electronic part alone, from the dipole in small static fields."}, "checks_against_measurements": ["On 13 measured peak cross sections of main-group molecules (etchants, CO2 and halides of Si, Ga, Ge and Sn), BEB on Hartree–Fock's levels is off by a mean of 1.54 Å² (20.6%), and it misses the limits that were set beforehand (20% in values, 50% in their differences, and 85% of those with the right sign). Its mean signed error is -9.8%, and its largest is 3.71 Å². Its differences between related molecules are 38% off, and 10 of the 11 that are clearly not zero have the right sign. On those 13, BEB on G₀W₀'s levels is off by 22.7%, and misses the limits too. On 7 more (alcohols, oxides of nitrogen and C2H2), which are too few to judge, the two are off by 12.5% and 20.6%, or 16.1% and 19.5% with a rough value for SiMe4.", "The rates, and the cross sections away from the peak, aren't checked.", "On 240 measured photoelectron bands up to 20 eV, of 50 small closed-shell molecules with no metal (matched in order), G₀W₀ is off by a mean of 0.24 eV (1.6%) and at most 1.0 eV, which passes the limit of 3% that was set beforehand. On 58 measured first bands of closed shells, many with heavy atoms, G₀W₀ is off by a mean of 0.15 eV (1.3%) and at most 0.5 eV, which passes the limit of 3% that was set beforehand. Radicals' aren't checked.", "On 16 measured polarisabilities (of hydrides, halides, three metallocenes and OsO4), ωB97M-V is off by a mean of 0.31 Å³ (3.6%), which passes the limit of 6% that was set beforehand, as do its trends. It had no case like this one, so this counts as unchecked."], "vertical_ionisation_energy_eV": {"ωB97M-V": 11.02, "PBE0-D3(BJ)": 10.84, "r²SCAN-D4": 10.71, "B2GP-PLYP-D3(BJ)": 11.13, "CCSD(T)": 11.16}, "Hartree–Fock_orbitals_[binding_eV,kinetic_eV,electrons]": [[12.3, 36.3, 2, "moved to the ionisation energy"], [12.5, 39.3, 2], [13.1, 36.1, 2], [13.3, 26.9, 2], [13.9, 33.9, 2], [14.8, 22.6, 2], [15.2, 40.4, 2], [15.9, 24.3, 2], [18.8, 22.8, 2], [29.7, 13.6, 2], [31.5, 15.8, 2], [34.5, 69.8, 2], [558.5, 794.6, 2]], "BEB_cross_section_Å²": {"12 eV": 0.0953, "15 eV": 0.886, "20 eV": 3.26, "30 eV": 6.62, "50 eV": 9.46, "70 eV": 10.1, "100 eV": 9.86, "200 eV": 7.82, "500 eV": 4.57, "1000 eV": 2.76}, "its_peak": {"eV": 76, "Å²": 10.1}, "BEB_rate_coefficient_for_Maxwellian_electrons_m³_per_s": {"kT = 2 eV": {"value": 1.3e-16, "with_the_methods'_highest_and_lowest_ionisation_energies": [1.2e-16, 1.4e-16]}, "kT = 3 eV": {"value": 1.4e-15, "with_the_methods'_highest_and_lowest_ionisation_energies": [1.3e-15, 1.4e-15]}, "kT = 5 eV": {"value": 1.1e-14, "with_the_methods'_highest_and_lowest_ionisation_energies": [1.1e-14, 1.1e-14]}, "kT = 10 eV": {"value": 6.4e-14, "with_the_methods'_highest_and_lowest_ionisation_energies": [6.4e-14, 6.5e-14]}}, "on_G₀W₀'s_levels": {"G₀W₀_levels_[binding_eV,kinetic_eV,electrons,make-up]": [[11.3, 49.3, 2, "68% O 2p, 20% Br 4p"], [11.7, 45.8, 2, "68% O 2p, 22% Br 4p"], [12.3, 26.2, 2, "66% Br 4p"], [12.6, 22.2, 2, "61% Br 4p, 26% Cl 3p"], [12.8, 44.7, 2, "49% O 2p, 31% Cl 3p"], [14.0, 32.4, 2, "49% Cl 3p, 25% O 2p"], [14.1, 21.8, 2, "64% Cl 3p"], [15.0, 22.1, 2, "36% Br 4p, 35% Cl 3p"], [17.5, 21.7, 2, "37% Cl 3p"], [25.7, 14.3, 2, "77% Br 4s"], [26.9, 19.7, 2, "69% Cl 3s"], [29.1, 66.0, 2, "68% O 2s"], [522.2, 793.9, 2, "100% O 1s", "DFT's"]], "BEB_cross_section_Å²": {"12 eV": 0.0776, "15 eV": 1.25, "20 eV": 3.98, "30 eV": 7.65, "50 eV": 10.7, "70 eV": 11.2, "100 eV": 10.9, "200 eV": 8.54, "500 eV": 4.95, "1000 eV": 2.98}, "its_peak": {"eV": 72, "Å²": 11.2}, "BEB_rate_coefficient_for_Maxwellian_electrons_m³_per_s": {"kT = 2 eV": 1.7e-16, "kT = 3 eV": 1.7e-15, "kT = 5 eV": 1.3e-14, "kT = 10 eV": 7.5e-14}, "agreement": "Its first level, at 11.28 eV, is 2% above ωB97M-V's vertical ionisation energy without its spin–orbit shift. Its peak is 11% above that on Hartree–Fock's levels, and its rate at kT = 3 eV is 26% above theirs."}, "in_ωB97M-V": {"dipole_moment_D": 3.38, "mean_polarisability_Å³": 9.05}, "atoms_in_ωB97X-D3(BJ)_Å": "Si 0.000 0.000 0.000; O 1.471 -0.226 0.226; Cl -1.188 -1.115 -1.168; Br -1.179 1.579 0.881", "run_times": ["ωB97X-D3(BJ) relaxations of a neutral species, with its vibrations, and its single points in four functionals and with spin–orbit coupling, and its ions at that structure, its Hartree–Fock orbitals and its dipole in small fields, in PySCF (4 atoms): 284 s on 4 vCPUs (AMD EPYC).", "ωB97X-D3(BJ) single points of a neutral and its cation, with the neutral's Hartree–Fock orbitals and G0W0 levels, in PySCF (4 atoms): 61 s on 4 vCPUs (AMD EPYC)."]}